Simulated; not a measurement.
{"material": "amorphous Si₆₃Sr₂₁K₁₆ oxide", "nominal_atomic_percent": {"K": 6.27, "O": 60.78, "Si": 24.71, "Sr": 8.24}, "how_its_cells_were_made": "The learned potential PET-MAD-S 1.6 cooled 6 melts of about 98 atoms (starting temperature 3800 to 4300 K) at 84 to 95 K/ps, with its pressure corrected to DFT's, to 45% of their starting temperature, and then to 300 K in a few ps. VASP, in r²SCAN+rVV10 without spin, then relaxed each glass's atoms and volume at 0 K. Springs kept the hot anions from pairing. So fast a quench leaves more disorder than a real glass has, and the composition may really crystallise or unmix.", "cells": 6, "density": {"method": "The volume that VASP's r²SCAN+rVV10 gave after the learned potential's quench.", "known_error": "It was 4% from the measured density (root mean square) in 45 oxide glasses and dense films.", "g_per_cm3": 2.85}, "thermal_conductivity": {"method": "Calculated by the harmonic theory of Allen and Feldman, in r²SCAN+rVV10 without spin, by our plane-wave PAW DFT code. That relaxed each cell's atoms again at its volume, to 0.003 eV/Å, and found its force constants by perturbation theory, at 500 eV and Γ. They were interpolated to 4×4×4 wavevectors, with the long-ranged forces of the Born charges. A mode's diffusivity sums its couplings to the others by the heat flux, and we gave that sum's delta function a Gaussian's standard deviation of 1.3 meV, which is four spacings of the lower half of the modes. The modes have Bose–Einstein statistics, and the structure is frozen at every temperature. Anharmonicity, the long free paths of sound waves, any electrons' heat and a film's interfaces are left out.", "known_error": "It usually reads low, and it failed its check on films. For about 55 bulk oxide glasses at room temperature, it gave a median 0.8 of the measured value, and 0.65 to 1.1 for eight in ten. About a quarter of those were measured as diffusivities, which we multiplied by our own heat capacities. For 19 oxide and nitride films the median was 0.8 too, but that range was 0.5 to 1.6, and it predicted the changes between one laboratory's films no better than assuming none. In–Zn and In–Ga–Zn oxides read 0.45 to 0.75, and no oxide of Hf or Zr could be checked. Other temperatures are nearly unchecked, and the cold values can be much lower still, as Si₃N₄'s was at 100 K.", "numerical_tests": "In tests on three to fourteen oxide cells each, other k-points, a higher cutoff or HSE06 moved the value at 300 K by under 2%. Twice the atoms moved Al₂O₃'s by 2%, and SiO₂'s by −1 ± 8%. VASP's force constants, with our own sum, agreed within 3% in two cells.", "cautions": ["Some of these results are doubtful; see the notes after them."], "at_300_k_w_per_m_k": 0.642, "its_standard_error_over_the_cells": 0.01, "by_cell_at_300_k_w_per_m_k": {"1": 0.646, "2": 0.69, "3": 0.647, "4": 0.644, "5": 0.61, "6": 0.614}, "thermal_diffusivity_at_300_k_mm2_per_s": 0.357, "by_temperature_w_per_m_k": {"100 K": 0.375, "150 K": 0.479, "200 K": 0.551, "250 K": 0.602, "300 K": 0.642, "400 K": 0.697, "500 K": 0.733, "600 K": 0.756}, "notes_on_the_results": {"cautions": ["In cells 5 and 6, some interpolated modes away from Γ are imaginary, and are left out."]}}, "minimum_thermal_conductivity": {"method": "Cahill and Pohl's formula, for comparison, with the speeds of sound from Voigt's averages of VASP's r²SCAN+rVV10 elastic constants. For those a learned potential proposed how the ions follow a strain.", "known_error": "For about 75 oxides and nitrides, the value at 300 K was a median 1.0 times the measured one, and 0.7 to 1.6 for eight in ten. Such cells' Young's moduli average about a fifth under the measured ones, so the speeds are probably a tenth low.", "longitudinal_and_transverse_speeds_km_per_s": [4.72, 2.73], "at_300_k_w_per_m_k": 0.84, "at_high_temperature_w_per_m_k": 0.92}, "thermodynamics": {"method": "Our harmonic sums over the same r²SCAN+rVV10 modes of our DFT code, at constant volume.", "known_error": "They weren't checked against measurements. They leave out anharmonicity, expansion, the glass transition and the configurational entropy.", "heat_capacity_j_per_g_k": {"100 K": 0.284, "150 K": 0.402, "200 K": 0.495, "250 K": 0.569, "300 K": 0.63, "400 K": 0.721, "500 K": 0.782, "600 K": 0.823}, "vibrational_entropy_at_300_k_j_per_k_and_mole_of_atoms": 18.7, "zero_point_energy_mev_per_atom": 87.9}, "vibrations": {"method": "Our sums over the same harmonic r²SCAN+rVV10 modes and Allen–Feldman diffusivities of our DFT code, with the cells pooled. A participation ratio is 1 where all atoms share a mode's energy equally.", "known_error": "They weren't checked against measurements. In four cells of various glasses, VASP's wavenumbers agreed within about 5 cm⁻¹ (root mean square). So small a cell describes the lowest band poorly, and overstates a localised mode's participation ratio.", "columns": ["per cent of the modes", "their mean diffusivity in mm²/s", "per cent of the conductivity at 300 K", "their mean participation ratio at Γ", "per cent of the infrared intensity at Γ, by the Born charges of every cell"], "by_wavenumber_per_cm": {"0 to 100": [11.2, 0.61, 28.6, 0.23, 0.9], "100 to 200": [17.3, 0.441, 30.9, 0.33, 3.6], "200 to 300": [12.2, 0.281, 12.9, 0.4, 3.1], "300 to 400": [11.1, 0.272, 10.1, 0.4, 4.2], "400 to 500": [11.7, 0.285, 9.7, 0.41, 11.2], "500 to 600": [4.6, 0.163, 1.9, 0.33, 2.5], "600 to 700": [4.5, 0.18, 1.6, 0.28, 2.5], "700 to 800": [5.7, 0.172, 1.6, 0.22, 6.3], "800 to 900": [2.1, 0.052, 0.1, 0.1, 4.0], "900 to 1000": [5.7, 0.12, 0.6, 0.13, 25.3], "1000 to 1100": [9.0, 0.2, 1.3, 0.21, 25.5], "1100 to 1200": [4.6, 0.246, 0.6, 0.15, 10.1], "1200 to 1300": [0.2, 0.132, 0.0, 0.03, 0.7]}}, "dielectric_response": {"method": "Perturbation theory in r²SCAN+rVV10 by our DFT code, on a shifted 2×2×2 mesh, with the ions' part from the harmonic modes at Γ. One soft mode can dominate that part in a cell, so these are medians over every cell.", "known_error": "These weren't themselves checked against measurements. In 356 oxide cells both constants were a median 2% above those of a method in VASP, whose static constant erred by about 25% against measured oxides. That one was 1.6 to 1.8 times too high for five of nine films with much La or Zr, and only 0.4 to 0.6 of the four highest measured constants, those of Nb₂O₅, SrTa₂O₆, LaLuO₃ and a bismuth borate.", "electronic_dielectric_constant": 2.4, "static_dielectric_constant": 7.19, "mean_born_charges_e": {"K": 1.19, "O": -1.69, "Si": 3.06, "Sr": 2.39}}, "run_times": ["r²SCAN+rVV10 relaxation, perturbation theory with a field and Allen–Feldman sums in our DFT code, 6 runs (97 to 100 atoms): 458 to 526 s each on 16 vCPUs (AMD EPYC)."]}